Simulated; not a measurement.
{"formula": "AgTiF6", "space_group": "P-1", "property": "magnetic ordering temperature, exchange couplings and magnons", "method": {"name": "r²SCAN fit to collinear orders' energies, with a classical Monte Carlo", "program": "The DFT code and UppASD 6.0.2", "known_error": "On insulators in our tests, it came within a quarter of the measured ordering temperature for 8 of 17, and was mostly too high."}, "notes": ["The couplings are from the energies of collinear orders, with the relaxed crystal held. 38 runs were made, in cells of up to 32 atoms. The k-meshes have 24 to 60 points.", "The Curie–Weiss temperature is much rougher than an ordering temperature, and can have the wrong sign where couplings compete.", "With the same couplings, quantum spins S would have mean-field and Curie–Weiss temperatures (S + 1)/S times as large as these classical ones.", "The remaining notes are on the crystal's structure and ground state.", "r²SCAN can choose the wrong magnetic order, or give one to a crystal that really has none."], "caution": "Some of these results are doubtful; see the notes after them.", "structure": {"cell": {"a": 5.07, "b": 5.2, "c": 5.787, "alpha": 93.57, "beta": 116.88, "gamma": 119.11}, "sites": [["Ag", "1a", 0, 0, 0], ["Ti", "1g", 0, 0.5, 0.5], ["F", "2i", 0.1262, 0.3985, 0.2629], ["F", "2i", 0.1511, 0.2945, 0.7119], ["F", "2i", 0.4734, 0.8809, 0.7289]], "relaxed_in": "r²SCAN", "starting_structure": "a measured one from the Crystallography Open Database"}, "values": {"neel_temperature_K": null}, "ground_state": {"method": "r²SCAN", "program": "dft", "energy_above_hull_meV_per_atom": 0, "magnetic_order": "antiferromagnetic"}, "notes_on_the_results": {"notes": ["This fit gave KCuF₃ five times its measured temperature, so with spins on Ag none of the figures below is given as a value.", "They are fitted to E = −Σ J e·e over pairs of unit vectors, so a positive J favours parallel spins. There are 16 couplings, out to 9.3 Å, which take in those of longer bonds. Of the couplings, 7 are too small to tell from none, and taken as none. The fit misses the energies by 0.02 meV per spin, where those energies span 5.8 meV per spin. The spins are Ag 1.0 μB, by the orders' net moments.", "The chief couplings in meV, each with the first atom's number of such neighbours and how their spins lie: Ag–Ag −0.81 (2 at 5.07 Å, opposed), +0.09 (2 at 5.20 Å, parallel), +0.05 (2 at 5.20 Å, opposed), −0.02 (2 at 5.50 Å, parallel), +0.03 (2 at 5.72 Å, opposed), +0.02 (2 at 5.79 Å, parallel), −0.76 (2 at 7.43 Å, opposed), −1.18 (2 at 7.54 Å, opposed), −0.02 (2 at 8.02 Å, opposed).", "All of one atom's couplings add up to: Ag +5.56 meV. In such a sum each counts as positive where it favours this order. In the model, parallel spins lie 5.4 meV per spin above this order, with the structure held.", "In the model this order is stable against every small turn, so no spiral, canting or other order lies lower.", "In a classical Monte Carlo (UppASD) it orders at 14 K, against 22 K in mean field. The Curie–Weiss temperature is −20 K.", "Magnons, by UppASD's linear spin-wave theory without anisotropy: their band is 12 meV wide, and long waves travel at 8.8 km/s in the fastest direction and 1.2 in the slowest.", "The remaining notes are on the crystal's structure and ground state.", "Without a U, the gap in r²SCAN of a compound with moments on an open d shell can be several times too narrow."]}, "run_times": {"this_property": ["r²SCAN single point, 38 runs (spin-polarised): from 12 s (16 atoms, 48 k-points) to 51 s (32 atoms, 24 k-points) on 16 vCPUs, summing to 19 min.", "UppASD, classical Heisenberg Monte Carlo temperature scan with the model's ground state and spin waves (2 spins and 18 couplings per cell, supercells of some thousands of spins): 21 s on 16 vCPUs (AMD EPYC).", "Together these used 5.1 vCPU-hours."]}}